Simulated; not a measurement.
{"formula": "Ca2TiPd3As4", "space_group": "P-4m2", "property": "Bader charges", "method": {"name": "r²SCAN, with Bader's analysis of the density", "program": "our DFT code", "known_error": "In our tests on over 100 crystals, our DFT code's and VASP's mean charges of an element differed by 0.01 e in the median, and by about 0.3 e at most, in perchlorates, where our DFT code's match a calculation with all the electrons."}, "notes": ["Sites are numbered by element in the order of the structure's list, and are given only where an element's atoms differ by 0.05 e or more.", "A Bader charge is not an oxidation state: in a salt it's usually smaller, and in an alloy it also counts how the atoms share the space.", "Our own script averages the atoms' charges, and gives any maximum of the density on a bond between two like atoms of a non-metal or metalloid to those atoms.", "Electrons between the atoms, as in an electride, count as an atom's unless the density has a maximum there."], "caution": "The crystal's structure or ground state is in some doubt; see the notes after the results.", "values": {"mean_charges_e": {"Ca": 1.45, "Ti": 1.4, "Pd": -0.57, "As": -0.65}, "charges_of_unlike_sites_e": {"Pd1": -0.61, "Pd2": -0.55, "As1": -0.26, "As2": -0.24, "As3": -1.04}, "mean_basin_volumes_Å3": {"Ca": 14.1, "Ti": 11.8, "Pd": 21.0, "As": 22.5}}, "structure": {"cell": {"a": 4.225, "c": 10.805}, "sites": [["Ca", "2g", 0, 0.5, 0.2639], ["Ti", "1a", 0, 0, 0], ["Pd", "1b", 0.5, 0.5, 0], ["Pd", "2g", 0, 0.5, 0.635], ["As", "1c", 0.5, 0.5, 0.5], ["As", "1d", 0, 0, 0.5], ["As", "2g", 0, 0.5, 0.8649]], "relaxed_in": "r²SCAN", "starting_structure": "a calculated one from the Alexandria database"}, "ground_state": {"method": "r²SCAN", "program": "our DFT code", "energy_above_hull_meV_per_atom": 70, "magnetic_order": "ferromagnetic", "kind_of_order_is_decided_in_this_method": false}, "notes_on_the_results": {"notes": ["The remaining notes are on the crystal's structure and ground state.", "The magnetic order is undecided, since the lowest states are too close to rank with confidence. DFT often gives a metal weak moments that the real one lacks, so this one's may not be real."]}, "run_times": {"this_property": ["Our DFT code, r²SCAN single point with Bader charges (10 atoms, 576 k-points, spin-polarised): 53 s on 16 vCPUs (AMD EPYC)."]}}